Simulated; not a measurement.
{"formula": "SmYO2S", "space_group": "P3m1", "property": "relaxed structure and formation energy", "method": {"name": "r²SCAN", "program": "our DFT code", "known_error": "On compounds of trivalent lanthanides with 4f in the core in our tests, it missed measured volumes by 1.5% and five formation enthalpies by 0.1 eV per atom on average. Its competing phases and elements may have used any of our builds. Put on one zero, their energies agreed within 0.13 meV per atom in nine of ten, but about one magnetic run in fifty ended in another state."}, "notes": ["A learned potential took the relaxation's first steps, and DFT finished it. No distortion of lower symmetry was looked for, except any that an order of spins or orbitals brings, so the crystal may be unstable against one.", "The hull is built from a list of measured and predicted phases of these elements, in the same method. Most of those were relaxed by a learned potential and then loosely by DFT, which in a few left the potential's cell as it was.", "A label such as O1 counts that element's sites, in the structure's order.", "Our list of phases has no other structure of this formula, so none was compared.", "Sm is calculated as trivalent, with its 4f electrons held in the core, so their moment and levels are left out. Its PAW file is pslibrary's, regenerated with an added f projector that was set by agreement with VASP.", "Holding 4f in the core leaves false steps in formation energy from one lanthanide to the next. In our tests against measurement, and relative to La₂O₃, the sesquioxides in plain r²SCAN are bound too weakly by 0.4 eV for each Pr, 0.25 for Nd and 0.1 for Sm, and too strongly by up to 0.1 for Tb to Er and 0.2 for Tm. Gd's and Lu's, with 4f in the valence, are 0.15 and 0.2 too weak on that scale. The steps are smaller in alloys. The energy above the hull mostly cancels these steps. A frozen 4f shell overstates the lanthanides' contraction. In our r²SCAN tests against measured cells, insulators' volumes were typically 2% too large with Pr or Nd and 1 to 2% too small with Dy to Tm, against 0.5% too large with Y, La or Lu. Sm's empty 4f level may really lie below the conduction band, and narrow the gap.", "The gap in r²SCAN is usually too narrow, unless a real 4f level lies inside it."], "structure": {"cell": {"a": 3.848, "c": 6.667}, "sites": [["Sm", "1a", 0, 0, 0], ["Y", "1b", "1/3", "2/3", 0.4354], ["O", "1a", 0, 0, 0.3519], ["O", "1b", "1/3", "2/3", 0.0942], ["S", "1c", "2/3", "1/3", 0.7133]], "relaxed_in": "r²SCAN", "before_relaxation": {"source": "a calculated one from the Open Quantum Materials Database", "space_group": "P3m1", "cell": {"a": 3.848, "c": 6.657}, "sites": [["Sm", "1a", 0, 0, 0], ["Y", "1b", "1/3", "2/3", 0.4379], ["O", "1a", 0, 0, 0.3536], ["O", "1b", "1/3", "2/3", 0.0942], ["S", "1c", "2/3", "1/3", 0.7154]]}}, "values": {"formation_energy_eV_per_atom": -3.477, "energy_above_hull_meV_per_atom": 6, "band_gap_eV": 3.34, "gap_is_direct": false, "least_direct_gap_eV": 3.79, "density_g_per_cm3": 5.89, "volume_Å3_per_atom": 17.1, "magnetic_order_without_4f_moments": "none", "dimensions_of_bonding": 3, "is_polar": true, "nearest_neighbours_Å": {"Y–O": 2.27, "Sm–O": 2.31, "Y–S": 2.89}, "neighbours": {"Sm": "4 O (3 at 2.31 and 1 at 2.35 Å) and 3 S at 2.93 Å", "Y": "4 O (1 at 2.27 and 3 at 2.29 Å) and 3 S at 2.89 Å", "O1": "3 Y at 2.29 Å and 1 Sm at 2.35 Å", "O2": "1 Y at 2.27 Å and 3 Sm at 2.31 Å", "S": "3 Y at 2.89 Å and 3 Sm at 2.93 Å"}, "shortest_distances_of_other_pairs_Å": {"Sm–Y": 3.66, "Sm–Sm": 3.85, "Y–Y": 3.85}, "lowest_mixture_of_other_formulas": [{"formula": "Sm2O2S", "space_group": "P-3m1", "share_of_atoms": 0.5, "formation_energy_eV_per_atom": -3.451, "structure_is_from": "the Materials Project"}, {"formula": "Y2O2S", "space_group": "P-3m1", "share_of_atoms": 0.5, "formation_energy_eV_per_atom": -3.516, "structure_is_from": "the Materials Project"}], "energy_above_that_mixture_meV_per_atom": 6}, "notes_on_the_results": {"notes": ["Through its 4 O and 3 S, Sm shares edges with 6 Sm and 6 Y, and corners with 3 Y. Through its 4 O and 3 S, Y shares edges with 6 Sm and 6 Y, and corners with 3 Sm.", "The formation energy is relative to rhombohedral Sm, hcp Y (ferromagnetic in r²SCAN, unlike the real metal; the moments lower that metal by about 40 meV per Y atom), O₂ molecules and orthorhombic S₈.", "No moments survive from a start with parallel spins.", "The band gap is indirect, from A to K. The least direct gap lies at Γ."]}, "run_times": {"relaxation_and_ground_state": ["The learned potential PET-OMat, first guess at the structure, which DFT may not use (5 atoms): 8 s on 4 vCPUs (Intel Xeon).", "Our DFT code, r²SCAN single point, 2 runs (5 atoms): 9 s (144 k-points, spin-polarised) and 11 s (576 k-points) on 4 vCPUs (Intel Xeon).", "Our DFT code, r²SCAN relaxation (5 atoms, 144 k-points, 5 steps): 12 s on 4 vCPUs (Intel Xeon).", "Our DFT code, r²SCAN single point with band energies, 2 runs (5 atoms, 144 k-points): 9 s (bands at 20 k-points) and 15 s (bands at 111 k-points) on 4 vCPUs (Intel Xeon).", "Together these used 4.3 vCPU-minutes."]}}